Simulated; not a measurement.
{"series": "β-Hydride elimination from X in SnX4, in the gas", "what_changes": "the ligand X", "about": "These values are gathered from the members' own records, and the series may have further members that aren't given here. A pair of members is compared in the methods that have both. The methods disagree on it if two put it in opposite orders, each by more than any stated margin, and it's otherwise too close to tell if one is within that margin. Signs are counted likewise. A percentage is null where the mean size is within the margin. Agreement between methods doesn't show that they're right.", "quantities": [{"quantity": "the reaction's enthalpy at 298 K, in kJ/mol", "methods_and_checks": ["Single points, in Gaussian bases, on PBE0-D3(BJ) structures, with shared vibrational and spin–orbit terms. CCSD(T) is in a triple-zeta basis, with MP2's correction to quadruple zeta. A member may never have been made. The check that follows covers only the members that are marked as within it. On 16 measured enthalpies of reductive elimination (of H2, CH4, SiH4 or a halogen, mostly from groups 13 and 14), ωB97M-V is off by a mean of 11 kJ/mol (3.7%), and passes the marks that were set beforehand."], "members": [{"member": "SnEt4 (X = Et)", "ωB97M-V": 107.3, "PBE0-D3(BJ)": 119.8, "r²SCAN-D4": 110.5, "ωB97M(2)": 109.6, "CCSD(T)": 106.7}, {"member": "Sn(nPr)4 (X = nPr, propyl)", "ωB97M-V": 103.5, "PBE0-D3(BJ)": 111.4, "r²SCAN-D4": 101.6, "ωB97M(2)": 104.5, "CCSD(T)": 103.3}, {"member": "Sn(iPr)4 (X = iPr, isopropyl)", "ωB97M-V": 91.8, "PBE0-D3(BJ)": 101.0, "r²SCAN-D4": 90.6, "ωB97M(2)": 94.1, "CCSD(T)": 93.6}, {"member": "Sn(iBu)4 (X = iBu, isobutyl)", "ωB97M-V": 94.2, "PBE0-D3(BJ)": 99.9, "r²SCAN-D4": 90.4, "ωB97M(2)": 96.5}, {"member": "Sn(tBu)4 (X = tBu, tert-butyl)", "ωB97M-V": 77.9, "PBE0-D3(BJ)": 82.2, "r²SCAN-D4": 71.5, "ωB97M(2)": 79.8}, {"member": "Sn(vinyl)4 (X = vinyl, vinyl)", "ωB97M-V": 157.8, "PBE0-D3(BJ)": 176.5, "r²SCAN-D4": 167.0, "ωB97M(2)": 155.5, "CCSD(T)": 155.3}, {"member": "Sn(NHMe)4 (X = NHMe, methylamido)", "ωB97M-V": 109.1, "PBE0-D3(BJ)": 119.5, "r²SCAN-D4": 115.1, "ωB97M(2)": 111.8, "CCSD(T)": 108.8}, {"member": "Sn(NMe2)4 (X = NMe2, dimethylamido)", "ωB97M-V": 96.0, "PBE0-D3(BJ)": 102.9, "r²SCAN-D4": 96.9, "ωB97M(2)": 98.5, "CCSD(T)": 97.2}, {"member": "Sn(NEtMe)4 (X = NEtMe, ethylmethylamido)", "ωB97M-V": 80.0, "PBE0-D3(BJ)": 82.9, "r²SCAN-D4": 76.4, "ωB97M(2)": 81.1}, {"member": "Sn(NEt2)4 (X = NEt2, diethylamido)", "ωB97M-V": 79.0, "PBE0-D3(BJ)": 81.4, "r²SCAN-D4": 74.1, "ωB97M(2)": 78.4}, {"member": "Sn(NiPr2)4 (X = NiPr2, diisopropylamido)", "ωB97M-V": 29.1, "PBE0-D3(BJ)": 26.9, "r²SCAN-D4": 18.7, "ωB97M(2)": 26.7}, {"member": "Sn(OMe)4 (X = OMe, methoxo)", "ωB97M-V": 99.4, "PBE0-D3(BJ)": 107.4, "r²SCAN-D4": 110.1, "ωB97M(2)": 102.6, "CCSD(T)": 101.4}, {"member": "Sn(OEt)4 (X = OEt, ethoxo)", "ωB97M-V": 86.9, "PBE0-D3(BJ)": 90.8, "r²SCAN-D4": 94.2, "ωB97M(2)": 90.4, "CCSD(T)": 91.4}, {"member": "Sn(OiPr)4 (X = OiPr, isopropoxo)", "ωB97M-V": 81.4, "PBE0-D3(BJ)": 82.3, "r²SCAN-D4": 84.0, "ωB97M(2)": 82.0}], "agreement": {"margin": 4.0, "all methods": {"on_each_member's_sign": {"agree": 14, "disagree": 0}, "on_each_pair's_order": {"agree": 74, "disagree": 1, "too_close_to_tell": 16}}, "PBE0-D3(BJ) against ωB97M-V": {"on_each_member's_sign": {"agree": 14, "disagree": 0}, "on_each_pair's_order": {"agree": 78, "disagree": 0, "too_close_to_tell": 13}, "mean_difference": 6.54, "mean_absolute_difference_as_percent_of_the_mean_size": 7.4, "mean_absolute_difference_in_changes_between_members_as_percent_of_their_mean_size": 21.4}, "r²SCAN-D4 against ωB97M-V": {"on_each_member's_sign": {"agree": 14, "disagree": 0}, "on_each_pair's_order": {"agree": 75, "disagree": 1, "too_close_to_tell": 15}, "mean_difference": 0.55, "mean_absolute_difference_as_percent_of_the_mean_size": 5.6, "mean_absolute_difference_in_changes_between_members_as_percent_of_their_mean_size": 26.4}, "ωB97M(2) against ωB97M-V": {"on_each_member's_sign": {"agree": 14, "disagree": 0}, "on_each_pair's_order": {"agree": 78, "disagree": 0, "too_close_to_tell": 13}, "mean_difference": 1.29, "mean_absolute_difference_as_percent_of_the_mean_size": 2.2, "mean_absolute_difference_in_changes_between_members_as_percent_of_their_mean_size": 7.5}, "CCSD(T) against ωB97M-V": {"on_each_member's_sign": {"agree": 8, "disagree": 0}, "on_each_pair's_order": {"agree": 22, "disagree": 0, "too_close_to_tell": 6}, "mean_difference": 0.738, "mean_absolute_difference_as_percent_of_the_mean_size": 1.5, "mean_absolute_difference_in_changes_between_members_as_percent_of_their_mean_size": 11.2}}}, {"quantity": "the saddle point's enthalpy over the separate reactants at 298 K, in kJ/mol", "methods_and_checks": ["Single points, in Gaussian bases, on PBE0-D3(BJ) structures, with shared vibrational and spin–orbit terms. CCSD(T) is in a triple-zeta basis, with MP2's correction to quadruple zeta. A member may never have been made. The check that follows covers only the members that are marked as within it. A check on 9 measured activation energies (of β-hydride elimination from alkyls of B, Al and Ga, and of the decay of SiH4, Si2H6 and GeH4) missed its marks, as only 5 gave a saddle in PBE0. With ωB97M-V added for such saddles, 9 of the same cases give one, and ωB97M-V is off by a mean of 10 kJ/mol (6.3%), and most on Si2H6, whose saddle lies under its products. Its changes between like molecules are 83% off, and too few are clear for a verdict."], "members": [{"member": "SnEt4 (X = Et)", "ωB97M-V": 314.1, "PBE0-D3(BJ)": 304.6, "r²SCAN-D4": 291.0, "ωB97M(2)": 319.4, "CCSD(T)": 319.1}, {"member": "Sn(nPr)4 (X = nPr, propyl)", "ωB97M-V": 302.5, "PBE0-D3(BJ)": 292.0, "r²SCAN-D4": 277.7, "ωB97M(2)": 305.7, "CCSD(T)": 305.7}, {"member": "Sn(iPr)4 (X = iPr, isopropyl)", "ωB97M-V": 312.5, "PBE0-D3(BJ)": 302.6, "r²SCAN-D4": 284.6, "ωB97M(2)": 317.1, "CCSD(T)": 314.1}, {"member": "Sn(iBu)4 (X = iBu, isobutyl)", "ωB97M-V": 291.8, "PBE0-D3(BJ)": 282.2, "r²SCAN-D4": 265.7, "ωB97M(2)": 295.3}, {"member": "Sn(tBu)4 (X = tBu, tert-butyl)", "ωB97M-V": 348.0, "PBE0-D3(BJ)": 328.4, "r²SCAN-D4": 313.5, "ωB97M(2)": 350.6}, {"member": "Sn(vinyl)4 (X = vinyl, vinyl)", "ωB97M-V": 335.6, "PBE0-D3(BJ)": 322.6, "r²SCAN-D4": 304.3, "ωB97M(2)": 340.1, "CCSD(T)": 337.4}, {"member": "Sn(NHMe)4 (X = NHMe, methylamido)", "ωB97M-V": 232.4, "PBE0-D3(BJ)": 224.4, "r²SCAN-D4": 207.7, "ωB97M(2)": 234.9, "CCSD(T)": 234.0}, {"member": "Sn(NMe2)4 (X = NMe2, dimethylamido)", "ωB97M-V": 230.5, "PBE0-D3(BJ)": 222.5, "r²SCAN-D4": 204.6, "ωB97M(2)": 232.5, "CCSD(T)": 231.7}, {"member": "Sn(NEtMe)4 (X = NEtMe, ethylmethylamido)", "ωB97M-V": 219.0, "PBE0-D3(BJ)": 209.4, "r²SCAN-D4": 192.7, "ωB97M(2)": 218.5}, {"member": "Sn(NEt2)4 (X = NEt2, diethylamido)", "ωB97M-V": 214.6, "PBE0-D3(BJ)": 204.9, "r²SCAN-D4": 185.6, "ωB97M(2)": 212.2}, {"member": "Sn(NiPr2)4 (X = NiPr2, diisopropylamido)", "ωB97M-V": 246.5, "PBE0-D3(BJ)": 235.3, "r²SCAN-D4": 217.2, "ωB97M(2)": 244.8}, {"member": "Sn(OMe)4 (X = OMe, methoxo)", "ωB97M-V": 206.7, "PBE0-D3(BJ)": 199.0, "r²SCAN-D4": 187.6, "ωB97M(2)": 210.7, "CCSD(T)": 211.6}, {"member": "Sn(OEt)4 (X = OEt, ethoxo)", "ωB97M-V": 191.0, "PBE0-D3(BJ)": 183.4, "r²SCAN-D4": 170.0, "ωB97M(2)": 193.7, "CCSD(T)": 195.8}, {"member": "Sn(OiPr)4 (X = OiPr, isopropoxo)", "ωB97M-V": 182.3, "PBE0-D3(BJ)": 174.5, "r²SCAN-D4": 160.2, "ωB97M(2)": 181.4}], "agreement": {"margin": 4.0, "all methods": {"on_each_member's_sign": {"agree": 14, "disagree": 0}, "on_each_pair's_order": {"agree": 88, "disagree": 0, "too_close_to_tell": 3}}, "PBE0-D3(BJ) against ωB97M-V": {"on_each_member's_sign": {"agree": 14, "disagree": 0}, "on_each_pair's_order": {"agree": 89, "disagree": 0, "too_close_to_tell": 2}, "mean_difference": -10.1, "mean_absolute_difference_as_percent_of_the_mean_size": 3.9, "mean_absolute_difference_in_changes_between_members_as_percent_of_their_mean_size": 4.5}, "r²SCAN-D4 against ωB97M-V": {"on_each_member's_sign": {"agree": 14, "disagree": 0}, "on_each_pair's_order": {"agree": 88, "disagree": 0, "too_close_to_tell": 3}, "mean_difference": -26.1, "mean_absolute_difference_as_percent_of_the_mean_size": 10.1, "mean_absolute_difference_in_changes_between_members_as_percent_of_their_mean_size": 7.3}, "ωB97M(2) against ωB97M-V": {"on_each_member's_sign": {"agree": 14, "disagree": 0}, "on_each_pair's_order": {"agree": 88, "disagree": 0, "too_close_to_tell": 3}, "mean_difference": 2.1, "mean_absolute_difference_as_percent_of_the_mean_size": 1.1, "mean_absolute_difference_in_changes_between_members_as_percent_of_their_mean_size": 4.3}, "CCSD(T) against ωB97M-V": {"on_each_member's_sign": {"agree": 8, "disagree": 0}, "on_each_pair's_order": {"agree": 26, "disagree": 0, "too_close_to_tell": 2}, "mean_difference": 3.01, "mean_absolute_difference_as_percent_of_the_mean_size": 1.1, "mean_absolute_difference_in_changes_between_members_as_percent_of_their_mean_size": 2.9}}}]}